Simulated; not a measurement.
{"formula": "Sc6Ir7Al16", "space_group": "Fm-3m", "property": "relaxed structure and formation energy", "method": {"name": "r²SCAN", "program": "dft", "known_error": "On alloys and other crystals with few anions or none in our tests, it missed measured formation enthalpies by 0.05 eV per atom and volumes by 1.5% on average. Its competing phases and elements may have used one too. Put on one zero, their energies agreed within 0.13 meV per atom in nine of ten, but about one magnetic run in fifty ended in another state."}, "notes": ["A learned potential took the relaxation's first steps, and DFT finished it. No distortion of lower symmetry was looked for, except any that an order of spins or orbitals brings, so the crystal may be unstable against one.", "The values with spin–orbit coupling rest on a further run, with no atom moved and the spins started along c. All the others leave it out.", "The hull is built from a list of measured and predicted phases of these elements, in the same method. Most of those were relaxed by a learned potential and then loosely by DFT, which in a few left the potential's cell as it was.", "In our tests the cohesive energies of 22 transition metals missed by 0.4 eV per atom on average, and a compound carries its elements' errors in proportion.", "The states at the Fermi level are averaged over about 0.1 eV.", "A label such as Ir1 counts that element's sites, in the structure's order.", "The formation energy is relative to hcp Sc (ferromagnetic in r²SCAN, unlike the real metal; the moments lower it by about 40 meV per atom), fcc Ir and fcc Al.", "Our list of phases has no other structure of this formula, so none was compared."], "caution": "Some of these results are doubtful; see the notes after them.", "structure": {"cell": {"a": 12.308}, "sites": [["Sc", "24e", 0.2921, 0, 0], ["Ir", "4a", 0, 0, 0], ["Ir", "24d", 0, 0.25, 0.25], ["Al", "32f", 0.12, 0.12, 0.12], ["Al", "32f", 0.3332, 0.3332, 0.3332]], "relaxed_in": "r²SCAN", "before_relaxation": {"source": "a calculated one from the Materials Project", "space_group": "Fm-3m", "cell": {"a": 12.312}, "sites": [["Sc", "24e", 0.2923, 0, 0], ["Ir", "4a", 0, 0, 0], ["Ir", "24d", 0, 0.25, 0.25], ["Al", "32f", 0.12, 0.12, 0.12], ["Al", "32f", 0.3331, 0.3331, 0.3331]]}}, "values": {"formation_energy_eV_per_atom": -0.948, "energy_above_hull_meV_per_atom": 6, "cohesive_energy_eV_per_atom": 5.48, "band_gap_eV": 0.0, "states_at_fermi_level_per_eV_per_atom": 0.47, "unenhanced_sommerfeld_coefficient_mJ_per_K2_per_mol_of_atoms": 1.1, "density_g_per_cm3": 7.29, "volume_Å3_per_atom": 16.07, "magnetic_order": "ferromagnetic", "kind_of_order_is_decided_in_this_method": false, "net_moment_μB_per_formula_unit": 0.92, "formation_energy_with_spin_orbit_eV_per_atom": -0.947, "band_gap_with_spin_orbit_eV": 0.0, "states_at_fermi_level_with_spin_orbit_per_eV_per_atom": 0.39, "dimensions_of_bonding": 3, "is_polar": false, "nearest_neighbours_Å": {"Ir–Al": 2.51, "Sc–Al": 2.95}, "neighbours": {"Sc": "8 Al (4 at 2.95 and 4 at 2.97 Å), 4 Ir at 3.12 Å and 4 Sc at 3.62 Å [1 more Ir at 3.60 Å]", "Ir1": "8 Al at 2.56 Å [cube]", "Ir2": "8 Al (4 at 2.51 and 4 at 2.70 Å) and 4 Sc at 3.12 Å [icosahedron]", "Al1": "4 Ir (1 at 2.56 and 3 at 2.70 Å), 6 Al (3 at 2.75 and 3 at 2.95 Å) and 3 Sc at 2.97 Å", "Al2": "3 Ir at 2.51 Å, 6 Al (3 at 2.75 and 3 at 2.90 Å) and 3 Sc at 2.95 Å [icosahedron]"}, "lowest_mixture_of_other_formulas": [{"formula": "Sc2Ir3Al9", "space_group": "Cmcm", "share_of_atoms": 0.543, "formation_energy_eV_per_atom": -0.897, "structure_is_by_analogy": true}, {"formula": "Sc6Ir5Al7", "space_group": "P6_3/mcm", "share_of_atoms": 0.284, "formation_energy_eV_per_atom": -1.045, "structure_is_from": "OQMD"}, {"formula": "Sc3Ir4Al8", "space_group": "Fm-3m", "share_of_atoms": 0.172, "formation_energy_eV_per_atom": -0.983, "structure_is_by_analogy": true}], "energy_above_that_mixture_meV_per_atom": 6}, "notes_on_the_results": {"notes": ["The relaxed crystal is itself among the listed phases, one from the Materials Project, and the Materials Project or the COD lists a sample in its space group.", "The magnetic order is undecided, since the lowest states are too close to rank with confidence. DFT often gives a metal weak moments that the real one lacks, so this one's may not be real."]}, "run_times": {"relaxation_and_ground_state": ["The learned potential PET-MAD, first guess at the structure, which DFT may not use (29 atoms): 13 s on 4 vCPUs (AMD EPYC).", "r²SCAN single point, 5 runs (29 atoms): from 10 s (4×4×4 k-mesh, light settings) to 25 s (3×3×3 k-mesh, spin-polarised) on 4 vCPUs (AMD EPYC), summing to 1.7 min.", "r²SCAN single point, 8 runs: from 8 s (29 atoms, 6×6×6 k-mesh) to 76 s (58 atoms, 32 k-points, spin-polarised, light settings) on 16 vCPUs (AMD EPYC), summing to 4.2 min.", "r²SCAN relaxation (29 atoms, 5×5×5 k-mesh, 6 steps): 10 s on 16 vCPUs (AMD EPYC).", "r²SCAN single point with band energies (29 atoms, 6×6×6 k-mesh, bands at 29 k-points, spin-polarised): 28 s on 16 vCPUs (AMD EPYC).", "r²SCAN single point with density of states (29 atoms, 4×4×4 k-mesh, 8×8×8 k-mesh for the density of states, spin-polarised): 15 s on 16 vCPUs (AMD EPYC).", "r²SCAN+SOC single point with density of states (29 atoms, 4×4×4 k-mesh, 8×8×8 k-mesh for the density of states): 7.5 min on 16 vCPUs (AMD EPYC).", "Together these used 3.5 vCPU-hours."]}}